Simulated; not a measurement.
{"formula": "BaBiO3", "space_group": "Fm-3m", "property": "effective masses", "method": {"name": "HSE06 with spin–orbit coupling and without phonons, as the bare bands' conductivity masses, averaged over each edge's carriers at 300 K", "program": "dft"}, "caution": "Some of these results are doubtful; see the notes after them.", "values": {"electron_mass_mₑ": 0.2, "electron_density_of_states_mass_mₑ": 0.52, "effective_density_of_conduction_states_at_300_K_per_cm3": 9.5e+18, "hole_mass_mₑ": 0.47, "hole_density_of_states_mass_mₑ": 3.6, "effective_density_of_valence_states_at_300_K_per_cm3": 1.7e+20}, "structure": {"cell": {"a": 8.742}, "sites": [["Ba", "8c", 0.25, 0.25, 0.25], ["Bi", "4a", 0, 0, 0], ["Bi", "4b", 0.5, 0.5, 0.5], ["O", "24e", 0.2418, 0, 0]], "relaxed_in": "r²SCAN", "starting_structure": "a calculated one from the Materials Project"}, "ground_state": {"method": "r²SCAN", "program": "dft", "energy_above_hull_meV_per_atom": 21, "magnetic_order": "none"}, "notes_on_the_results": {"notes": ["Electrons at 300 K, from the DFT code's levels in HSE06, with spin–orbit coupling. The sums are on a k-mesh of 42,592 points, which is filled where there are carriers. HSE06's levels were found at 55 distinct points, and give a gap of 0.26 eV. The electrons lie in four valleys at L.", "Over all their valleys, the conductivity mass is 0.20 mₑ in all directions. The density-of-states mass is 0.52 mₑ, and so the complexity factor is 4.4, which is that mass over the conductivity mass's harmonic mean in all three directions, both unrounded, to the power 3/2. Among the calculated states within 0.1 eV of the edge, the next band lies at least 4.40 eV higher at the same wavevector.", "Holes at 300 K, from the DFT code's levels in HSE06, with spin–orbit coupling. The sums are on a k-mesh of 32,000 points, which is filled where there are carriers. HSE06's levels were found at 219 distinct points, and give a gap of 0.26 eV. The holes lie in six valleys at W.", "Over all their valleys, the conductivity mass is 0.47 mₑ in all directions. The density-of-states mass is 3.56 mₑ, and so the complexity factor is 20.6, which is that mass over the conductivity mass's harmonic mean in all three directions, both unrounded, to the power 3/2. Among the calculated states within 0.1 eV of the edge, the next band lies at least 2.36 eV lower at the same wavevector.", "The remaining notes are on the crystal's structure and ground state.", "The crystal lies 21 meV per atom above another structure of this formula, a measured one (COD 2100570) in space group C2/m.", "The ground state's bands, in r²SCAN, touch or overlap only slightly, and that functional can close a real gap."], "on_the_method": {"known_error": "We have no test on so narrow a gap, and in our tests on 15 crystals without moments and with gaps over 1 eV, HSE06's electron masses were typically 10% from the measured ones, while holes' are less sure."}}, "run_times": {"this_property": ["HSE06 single point with band energies (10 atoms, 5×5×5 k-mesh, bands at 4 k-points): 39 s on 16 vCPUs (AMD EPYC).", "r²SCAN single point with band energies, 2 runs (10 atoms, 4×4×4 k-mesh): 4 s (bands at 18 k-points) and 4 s (bands at 19 k-points) on 4 vCPUs (AMD EPYC).", "HSE06+SOC single point with band energies, 28 runs (10 atoms, 4×4×4 k-mesh): from 78 s (bands at 2 k-points) to 16 min (bands at 16 k-points) on 16 vCPUs, summing to 2.9 h.", "Together these used 47 vCPU-hours."]}}